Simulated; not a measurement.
{"formula": "Hf2VAl3", "space_group": "P6_3/mmc", "property": "magnetocrystalline anisotropy and orbital moments", "method": {"name": "r²SCAN with spin–orbit coupling, in the projected form, by second variation, summed by tetrahedra", "program": "dft", "known_error": "On 20 ferromagnetic metals in our tests, given their measured structures and orders, it had the measured easy direction for 16 and the anisotropy constant within a factor of two for 10, but another order can reverse its sign. r²SCAN has no unique form for spins that can tilt. On 60 random magnets with small cells, in the DFT code but with smearing, older PAW data and coarser k-meshes, the spin–orbit part in its multicollinear form, which we trust less, differed from the projected form's by a median of 21%, and had the other sign for 6. In the projected form, second variation came within 10% of self-consistent runs for 56 of the 58 of those that had both."}, "notes": ["The anisotropy field is 2K/M, the magnetic hardness is √(K/μ₀M²), and the bound on the energy product is for a coercivity as large as that field.", "With so heavy an element, second variation can be a third off a self-consistent result.", "The anisotropy is for 0 K, and includes the dipolar energy. We haven't tested the orbital moments against measurements.", "The remaining notes are on the crystal's structure and ground state.", "r²SCAN can give a metal moments that are too large, or that the real one lacks, and can choose the wrong order."], "structure": {"cell": {"a": 5.285, "c": 8.631}, "sites": [["Hf", "4f", "1/3", "2/3", 0.0554], ["V", "2a", 0, 0, 0], ["Al", "6h", 0.8311, 0.6622, 0.25]], "relaxed_in": "r²SCAN", "starting_structure": "a calculated one from the Alexandria database"}, "values": {"anisotropy_constant_MJ_per_m3": 2.55, "anisotropy_energy_meV_per_magnetic_atom": 1.7, "easy_axis": "c", "direction_is_clear_of_the_k_point_error": true, "anisotropy_field_T": 28, "magnetic_hardness_parameter": 7.83, "bound_on_the_energy_product_kJ_per_m3": 10, "spin_magnetisation_T": 0.23, "orbital_moments_μB": {"spins along c": {"Hf": -0.031, "V": -0.112}, "spins along a": {"Hf": -0.035, "V": -0.063}}}, "ground_state": {"method": "r²SCAN", "program": "dft", "energy_above_hull_meV_per_atom": 28, "magnetic_order": "ferromagnetic"}, "notes_on_the_results": {"notes": ["Spin–orbit coupling is added to the collinear state by second variation. In r²SCAN the spin moments within atomic spheres are Hf −0.18, V 2.05 μB.", "The easy axis is c. Spins at right angles to it, along a, cost 1.66 meV per magnetic atom more, so K = 2.55 MJ/m³, to within about 0.09 from the k-points and how they are summed.", "In meV per magnetic atom, the energy along a less that along c is made of +1.76 from spin–orbit coupling in second variation with smearing, −0.12 from removing the smearing and +0.02 from the dipolar fields between the atoms (without a sample's shape). Half the change in each element's spin–orbit energy is Hf +1.57, V +0.21, Al +0.02. That splits what two elements cause together equally between them, and would add up to the first part if second order were exact.", "Orbital moments are means over a site's atoms, projected on orthogonalised (Löwdin) atomic orbitals, in second variation, and positive where parallel to the atom's spin.", "The dipolar part is summed over the spin density of the run without spin–orbit coupling. It leaves out each atom's field on itself, taking an atom to be all the points that lie nearest to it. With touching spheres as the atoms, it would be +0.01 meV per magnetic atom, in place of +0.02.", "In its projected form, r²SCAN sees the spin density only along the direction that is being tested, so a tilt of the spins away from that direction has no exchange field.", "The finest k-mesh has 1,960 points. The directions' energies are summed on it by tetrahedra, which have no smearing but converge more slowly with the k-mesh. The density, the spin and orbital moments and the elements' shares have a Gaussian smearing of 0.1 eV. The PAW data and the cutoff, of 429 eV, are the defaults of the DFT code.", "The remaining notes are on the crystal's structure and ground state.", "The crystal lies 28 meV per atom above another structure of this formula, one from Alexandria in space group R-3m."]}, "run_times": {"this_property": ["r²SCAN single point (12 atoms, 245 k-points, spin-polarised): 15 s on 4 vCPUs (Intel Xeon).", "NumPy and SciPy, dipolar sum over the spin density: 6 s on 4 vCPUs (Intel Xeon).", "r²SCAN single point with force-theorem magnetic anisotropy, continued from the converged state (12 atoms, 245 k-points, 1,960-point k-mesh for the non-self-consistent bands, spin-polarised): 2.1 min on 4 vCPUs (Intel Xeon).", "Together these used 9.9 vCPU-minutes."]}}